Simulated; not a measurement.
{"material": "amorphous Si₆₀Sr₂₄Ca₁₆ oxide", "nominal_atomic_percent": {"Ca": 6.15, "O": 61.54, "Si": 23.08, "Sr": 9.23}, "how_its_cells_were_made": "The learned potential PET-MAD-S 1.6 cooled 6 melts of about 100 atoms (starting temperature 3600 to 4100 K) at 78 to 90 K/ps, with its pressure corrected to DFT's, to 45% of their starting temperature, and then to 300 K in a few ps. VASP, in r²SCAN+rVV10 without spin, then relaxed each glass's atoms and volume at 0 K. Springs kept the hot anions from pairing. So fast a quench leaves more disorder than a real glass has, and the composition may really crystallise or unmix.", "cell": "Number 2 of 6. One cell's values scatter about the glass's.", "atoms_in_the_cell": {"Ca": 6, "O": 61, "Si": 23, "Sr": 9}, "structure": {"method": "A learned potential's quench, last relaxed in r²SCAN+rVV10 by our DFT code.", "cubic_cell_side_angstrom": 11.217, "positions_angstrom": {"Ca": [[3.41, 4.69, 0.97], [5.8, 2.56, 7.29], [10.62, 0.15, 4.14], [10.73, 1.5, 9.67], [4.45, 8.28, 2.31], [6.24, 10.08, 11.11]], "O": [[4.04, 3.92, 8.03], [9.51, 8.0, 7.12], [0.13, 2.81, 0.19], [3.48, 10.2, 9.77], [8.23, 2.05, 7.47], [10.23, 10.48, 9.54], [0.44, 3.82, 6.06], [8.41, 11.05, 2.79], [10.58, 6.19, 8.72], [1.86, 2.33, 7.68], [7.66, 9.46, 9.35], [9.2, 10.86, 6.35], [10.09, 3.53, 8.72], [5.92, 0.09, 7.12], [8.59, 9.84, 0.44], [6.75, 4.19, 5.55], [6.45, 6.08, 7.29], [2.54, 9.83, 2.62], [7.24, 4.08, 8.74], [6.0, 9.91, 2.18], [3.21, 6.35, 10.7], [6.06, 6.76, 2.89], [5.21, 1.78, 5.25], [9.25, 1.87, 4.96], [5.14, 8.35, 6.07], [4.08, 10.66, 5.19], [2.5, 2.68, 1.46], [5.65, 5.91, 9.87], [9.45, 1.04, 0.77], [6.8, 1.18, 0.54], [3.9, 1.49, 9.01], [6.66, 10.81, 4.63], [7.43, 6.74, 5.1], [4.42, 0.72, 0.24], [2.95, 8.35, 4.75], [1.07, 7.76, 3.04], [2.37, 3.41, 10.07], [9.46, 5.53, 11.19], [8.04, 6.55, 9.3], [8.17, 3.23, 1.48], [10.82, 1.44, 7.1], [8.96, 5.36, 6.72], [8.59, 6.09, 2.75], [1.88, 0.95, 10.65], [2.89, 9.47, 7.2], [1.15, 5.81, 1.36], [5.29, 3.44, 0.4], [4.18, 7.87, 8.84], [10.81, 10.31, 1.95], [0.76, 9.78, 4.81], [5.17, 8.06, 0.14], [2.54, 5.49, 6.14], [8.37, 2.23, 10.07], [3.28, 6.16, 2.87], [1.27, 1.51, 5.05], [9.86, 8.05, 10.38], [0.94, 5.27, 3.94], [5.2, 1.86, 2.53], [0.16, 6.39, 6.27], [1.57, 8.42, 9.2], [7.88, 8.65, 3.57]], "Si": [[5.36, 1.94, 0.96], [6.81, 5.65, 8.79], [1.09, 5.22, 5.57], [5.47, 0.25, 5.61], [2.99, 8.99, 8.76], [7.15, 10.07, 3.26], [9.28, 1.25, 6.44], [9.39, 10.79, 1.48], [8.2, 2.02, 0.44], [10.04, 6.51, 7.17], [3.06, 2.86, 8.65], [9.53, 6.5, 9.96], [9.08, 9.5, 10.07], [3.4, 0.52, 10.22], [8.6, 3.12, 8.7], [1.66, 6.24, 2.81], [4.54, 7.09, 10.25], [7.55, 7.03, 3.49], [3.82, 9.19, 5.86], [1.75, 9.05, 3.81], [0.84, 2.28, 6.38], [7.47, 5.49, 6.1], [1.66, 2.5, 0.13]], "Sr": [[0.79, 8.57, 0.56], [7.11, 5.37, 0.89], [7.37, 9.21, 6.91], [1.93, 5.82, 8.64], [7.16, 2.46, 3.84], [4.6, 6.11, 5.11], [3.13, 1.07, 3.42], [10.4, 4.46, 1.86], [0.01, 9.67, 7.24]]}}, "density": {"method": "The volume that VASP's r²SCAN+rVV10 gave after the learned potential's quench.", "known_error": "It was 4% from the measured density (root mean square) in 45 oxide glasses and dense films.", "g_per_cm3": 3.12}, "thermal_conductivity": {"method": "Calculated by the harmonic theory of Allen and Feldman, in r²SCAN+rVV10 without spin, by our plane-wave PAW DFT code. That relaxed the cell's atoms again at its volume, to 0.003 eV/Å, and found its force constants by perturbation theory, at 500 eV and Γ. They were interpolated to 4×4×4 wavevectors, with the long-ranged forces of the Born charges. A mode's diffusivity sums its couplings to the others by the heat flux, and we gave that sum's delta function a Gaussian's standard deviation of 1.3 meV, which is four spacings of the lower half of the modes. The modes have Bose–Einstein statistics, and the structure is frozen at every temperature. Anharmonicity, the long free paths of sound waves, any electrons' heat and a film's interfaces are left out.", "known_error": "It usually reads low, and it failed its check on films. For about 55 bulk oxide glasses at room temperature, it gave a median 0.8 of the measured value, and 0.65 to 1.1 for eight in ten. About a quarter of those were measured as diffusivities, which we multiplied by our own heat capacities. For 19 oxide and nitride films the median was 0.8 too, but that range was 0.5 to 1.6, and it predicted the changes between one laboratory's films no better than assuming none. In–Zn and In–Ga–Zn oxides read 0.45 to 0.75, and no oxide of Hf or Zr could be checked. Other temperatures are nearly unchecked, and the cold values can be much lower still, as Si₃N₄'s was at 100 K.", "at_300_k_w_per_m_k": 0.662, "along_x_y_and_z_at_300_k_w_per_m_k": [0.605, 0.682, 0.7], "by_temperature_w_per_m_k": {"100 K": 0.385, "150 K": 0.497, "200 K": 0.571, "250 K": 0.623, "300 K": 0.662, "400 K": 0.717, "500 K": 0.751, "600 K": 0.774}}, "dielectric_response": {"method": "Perturbation theory in r²SCAN+rVV10 by our DFT code, on a shifted 2×2×2 mesh, with the ions' part from the harmonic modes at Γ. One soft mode can dominate that part in a cell.", "known_error": "These weren't themselves checked against measurements. In 356 oxide cells both constants were a median 2% above those of a method in VASP, whose static constant erred by about 25% against measured oxides. That one was 1.6 to 1.8 times too high for five of nine films with much La or Zr, and only 0.4 to 0.6 of the four highest measured constants, those of Nb₂O₅, SrTa₂O₆, LaLuO₃ and a bismuth borate.", "electronic_dielectric_constant": 2.59, "static_dielectric_constant": 8.24, "mean_born_charges_e": {"Ca": 2.32, "O": -1.74, "Si": 3.05, "Sr": 2.45}}, "run_times": ["r²SCAN+rVV10 relaxation, perturbation theory with a field and Allen–Feldman sums in our DFT code (99 atoms): 515 s on 16 vCPUs (AMD EPYC)."]}